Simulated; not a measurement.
{"formula": "Ca2RhC2", "space_group": "P-3m1", "property": "electric field gradients and quadrupole couplings", "method": {"name": "r²SCAN", "program": "dft", "known_error": "In our tests on 74 crystals, 83 quadrupole couplings of various elements lay typically 10% from the measured ones, and within 25% four times in five, though small ones can be far off."}, "notes": ["The gradients are for atoms at rest. Vzz is the tensor's principal value of largest size. A coupling is the size of eQVzz/h, for the isotope's tabulated quadrupole moment Q (Stone, IAEA, INDC(NDS)-0833, 2021)."], "caution": "Some of these results are doubtful; see the notes after them.", "structure": {"cell": {"a": 4.453, "c": 5.314}, "sites": [["Ca", "2d", "1/3", "2/3", 0.2497], ["Rh", "1a", 0, 0, 0], ["C", "2c", 0, 0, 0.3773]], "relaxed_in": "r²SCAN", "starting_structure": "a guess, made by putting other elements into another crystal's structure, and relaxing or resizing it with learned potentials"}, "values": {"sites": {"Ca": {"Vzz_1e21_V_per_m2": 3.36, "asymmetry": 0.0, "Vzz_axis": "along c", "isotope": "43Ca", "quadrupole_coupling_size_MHz": 3.32, "highest_NQR_line_MHz": 0.711}, "Rh": {"Vzz_1e21_V_per_m2": -22.0, "asymmetry": 0.0}, "C": {"Vzz_1e21_V_per_m2": -4.38, "asymmetry": 0.0}}}, "ground_state": {"method": "r²SCAN", "program": "dft", "energy_above_hull_meV_per_atom": 0, "magnetic_order": "none"}, "notes_on_the_results": {"notes": ["At Rh and C, a coarser mesh of k-points may change the gradient by up to a quarter, or by 0.04 × 10²¹ V/m² where it is small.", "The remaining notes are on the crystal's structure and ground state.", "The crystal's relaxation began in space group C2/m with 5 atoms in the primitive cell, and ended within 0.03 Å of the higher symmetry of space group P-3m1."]}, "run_times": {"this_property": ["r²SCAN single point with electric field gradients, 2 runs (5 atoms): 8 s (2,156 k-points) and 14 s (4,320 k-points) on 16 vCPUs (AMD EPYC)."]}}